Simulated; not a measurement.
{"formula": "Mg2NbIr5B2", "space_group": "P4/mbm", "property": "electric field gradients and quadrupole couplings", "method": {"name": "r²SCAN", "program": "dft", "known_error": "These runs use's own PAW data, which differ from the ground state's."}, "notes": ["The gradients are for atoms at rest. Vzz is the tensor's principal value of largest size. A coupling is the size of eQVzz/h, for the isotope's tabulated quadrupole moment Q (Stone, IAEA, INDC(NDS)-0833, 2021). A site's number counts its element's sites in the structure's order.", "Spin–orbit coupling is left out, which can move the gradients at and beside Ir. In our tests it moved some heavy elements' by next to nothing, and Bi's in Bi₂Se₃ by over half."], "caution": "Some of these results are doubtful; see the notes after them.", "values": {"sites": {"Mg": {"Vzz_1e21_V_per_m2": -0.19, "asymmetry": 0.78, "isotope": "25Mg", "quadrupole_coupling_size_MHz": 0.912, "highest_NQR_line_MHz": 0.25}, "Nb": {"Vzz_1e21_V_per_m2": -4.66, "asymmetry": 0.0, "isotope": "93Nb", "quadrupole_coupling_size_MHz": 36.0, "highest_NQR_line_MHz": 6.01}, "Ir1": {"Vzz_1e21_V_per_m2": -12.6, "asymmetry": 0.73, "Vzz_axis": "at right angles to c", "isotope": "191Ir", "quadrupole_coupling_size_MHz": 248, "highest_NQR_line_MHz": 135}, "Ir2": {"Vzz_1e21_V_per_m2": 6.8, "asymmetry": 0.93, "Vzz_axis": "at right angles to c", "isotope": "191Ir", "quadrupole_coupling_size_MHz": 134, "highest_NQR_line_MHz": 76.2}, "B": {"Vzz_1e21_V_per_m2": 0.15, "asymmetry": 0.05, "isotope": "11B", "quadrupole_coupling_size_MHz": 0.149, "highest_NQR_line_MHz": 0.075}}}, "structure": {"cell": {"a": 9.585, "c": 2.96}, "sites": [["Mg", "4g", 0.1774, 0.6774, 0], ["Nb", "2a", 0, 0, 0], ["Ir", "2c", 0, 0.5, 0.5], ["Ir", "8j", 0.0716, 0.2205, 0.5], ["B", "4g", 0.3792, 0.8792, 0]], "relaxed_in": "r²SCAN", "starting_structure": "a calculated one from the Alexandria database"}, "ground_state": {"method": "r²SCAN", "program": "dft", "energy_above_hull_meV_per_atom": 62, "magnetic_order": "none"}, "notes_on_the_results": {"notes": ["At Ir2, a coarser mesh of k-points changes the gradient by 8%.", "By Löwdin's projections in the DFT code, Ir1's d orbitals hold 8.02 electrons, and dxy + dx²−y² − (dxz + dyz)/2 − dz² is +0.32, with z along the axis of Vzz; Ir2's d orbitals hold 8.05 electrons, and dxy + dx²−y² − (dxz + dyz)/2 − dz² is −0.37, with z along the axis of Vzz. These counts move charge from anions to cations, so they compare only between sites with like neighbours, and to about 0.03 electron. A positive imbalance makes Vzz more positive, but uneven p orbitals, which aren't counted, often outweigh it.", "The gradient at Ir1 and Ir2 is less sure than the known error says.", "At Mg, Nb and B, a coarser mesh of k-points may change the gradient by up to a quarter, or by 0.04 × 10²¹ V/m² where it is small.", "Where the asymmetry is near 1, Vzz's sign and axis say little."]}, "run_times": {"this_property": ["r²SCAN single point with electric field gradients (20 atoms, 700 k-points): 64 s on 4 vCPUs (Intel Xeon).", "r²SCAN single point with electric field gradients on a coarser k-mesh as a check (20 atoms, 324 k-points): 2.4 min on 4 vCPUs (Intel Xeon).", "r²SCAN single point (20 atoms, 324 k-points): 27 s on 16 vCPUs (Intel Xeon).", "Together these used 21 vCPU-minutes."]}}